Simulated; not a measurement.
{"formula": "TiZn", "space_group": "Pmma", "property": "magnetic moments under pressure", "method": {"name": "r²SCAN, from cells of slightly less and more volume with the shape and atoms relaxed, at 0 K", "program": "dft", "known_error": "In our tests of r²SCAN on three strongly magnetic metals, the net moment's fall with pressure was within 12% of the measured one in two of them, but three times too small in YFe₂, and in 29 crystals whose d ln m/d ln V was 1 or more, another meta-GGA found no magnetic order in half, and typically differed by a factor of two in the rest."}, "notes": ["The remaining notes are on the crystal's structure and ground state.", "r²SCAN can give a metal moments that are too large, or that the real one lacks, and can choose the wrong order."], "structure": {"cell": {"a": 4.458, "b": 2.929, "c": 4.742}, "sites": [["Ti", "2e", 0.25, 0, 0.1786], ["Zn", "2f", 0.25, 0.5, 0.6717]], "relaxed_in": "r²SCAN", "starting_structure": "a calculated one from the Open Quantum Materials Database"}, "values": {"log_moment_slope_with_log_volume": 0.71, "hydrostatic_bulk_modulus_GPa": 113}, "ground_state": {"method": "r²SCAN", "program": "dft", "energy_above_hull_meV_per_atom": 25, "magnetic_order": "antiferromagnetic"}, "notes_on_the_results": {"notes": ["With 2% less and more volume (steps of 0.02 in ln V), and the shape and atoms relaxed, in the same magnetic order, the pressure changes by +2.36 and −2.16 GPa, which is a bulk modulus of 113 GPa. Each 1% of volume changes a by 0.32%, b by 0.34% and c by 0.34%.", "The integral of the spin density's size, which is 0.62 μB per atom, changes by −1.43% when squeezed and by +1.43% when stretched, so d ln m/d ln V is 0.71.", "The remaining notes are on the crystal's structure and ground state.", "The crystal lies 25 meV per atom above another structure of this formula, one built by analogy with a form of TiHg, in space group P4/mmm."]}, "run_times": {"this_property": ["r²SCAN relaxation in a fixed cell, 8 runs (8 atoms, 704 k-points, spin-polarised): from 13 s (1 step) to 28 s (3 steps) on 16 vCPUs (Intel Xeon), summing to 2.8 min."]}}